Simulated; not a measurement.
{"formula": "Sn(NH3)2F4", "space_group": "P2_1/c", "property": "orbital make-up of the electronic states", "method": {"name": "r²SCAN+rVV10, with Löwdin's projections of the states", "program": "our DFT code", "known_error": "In our tests on 61 crystals, our DFT code and VASP agreed within 0.05 eV on a centre and 1 point on a share nine times in ten, but another choice of orbitals often changes a share by 10 to 60% of itself, and typically moves a centre by 0.1 eV, or by 0.3 for an early metal's d and 0.7 for a metal's p."}, "notes": ["Our DFT code projects the states on free atoms' orbitals, made orthogonal by Löwdin's method, and our own script averages over energy, so counts and shares are approximate.", "A shell's centre is the mean energy of the middle 80% of its filled states, over all its element's atoms, and its marks are the means around their 10% and 90% points. Its count includes its share of the bonds, so a formally empty shell has one too.", "What a shell has below the lowest energy that is counted, as in the 2s bands of N, O and F, is left out, so its count can be short.", "Energies are from the valence-band top, and states are counted down to −12 eV, or −17 for Sn 5s. A shell may have gaps between its marks, so its centre is a mean and needn't be a level. Weight in a distant band can pull a mark far out, and the centre too.", "The shares of the highest filled and the lowest empty state are means over any states that are degenerate with them. Those within 0.3 eV can differ, since a flatter band nearby can outweigh that state.", "The rest of the states lies in shells that aren't named, such as most elements' outer s, or in no orbital, as between the atoms.", "These states are calculated without spin–orbit coupling, which would split Sn 5p.", "The remaining notes are on the crystal's structure and ground state.", "In a crystal of molecules, the gap in r²SCAN+rVV10 was typically 35 to 45% narrower than by G₀W₀ in our tests."], "structure": {"cell": {"a": 5.057, "b": 6.049, "c": 8.451, "beta": 114.73}, "sites": [["Sn", "2a", 0, 0, 0], ["N", "4e", 0.2699, 0.2111, 0.5653], ["H", "4e", 0.205, 0.1133, 0.4565], ["H", "4e", 0.2479, 0.1266, 0.6636], ["H", "4e", 0.4839, 0.2521, 0.1014], ["F", "4e", 0.0096, 0.5065, 0.7381], ["F", "4e", 0.3424, 0.6968, 0.5791]], "relaxed_in": "r²SCAN+rVV10", "starting_structure": "a calculated one from the Materials Project"}, "values": {"filled_shells": {"Sn 5s": {"electrons_per_atom": 0.6, "centre_eV": -5.28, "lower_mark_eV": -6.2, "upper_mark_eV": -4.5}, "Sn 5p": {"electrons_per_atom": 0.8, "centre_eV": -2.63, "lower_mark_eV": -3.8, "upper_mark_eV": -1.9}, "N 2p": {"electrons_per_atom": 4.3, "centre_eV": -3.71, "lower_mark_eV": -5.3, "upper_mark_eV": -0.3}, "H 1s": {"electrons_per_atom": 0.4, "centre_eV": -4.84, "lower_mark_eV": -5.3, "upper_mark_eV": -3.3}, "F 2p": {"electrons_per_atom": 5.7, "centre_eV": -1.19, "lower_mark_eV": -3.2, "upper_mark_eV": -0.4}}, "shares_within_0.3_eV_of_the_valence_band_top_percent": {"F 2p": 54, "N 2p": 41, "H 1s": 1, "the rest": 4}, "shares_within_0.3_eV_of_the_conduction_band_bottom_percent": {"Sn 5s": 37, "H 1s": 23, "F 2p": 9, "N 2p": 4, "Sn 5p": 1, "the rest": 26}, "shares_of_the_highest_filled_state_percent": {"N 2p": 57, "F 2p": 38, "Sn 5s": 1, "the rest": 4}, "shares_of_the_lowest_empty_state_percent": {"Sn 5s": 36, "H 1s": 25, "F 2p": 8, "N 2p": 4, "the rest": 27}}, "ground_state": {"method": "r²SCAN+rVV10", "program": "our DFT code", "energy_above_hull_meV_per_atom": 0, "magnetic_order": "none"}, "run_times": {"this_property": ["Our DFT code, r²SCAN+rVV10 single point with density of states (26 atoms, 80 k-points, 792-point k-mesh for the density of states): 28 s on 16 vCPUs (AMD EPYC)."]}}